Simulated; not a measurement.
{"formula": "Sr2BiSbS5", "space_group": "Cmc2_1", "property": "electric field gradients and quadrupole couplings", "method": {"name": "r²SCAN+rVV10", "program": "dft", "known_error": "In our tests on 74 crystals, 83 quadrupole couplings of various elements lay typically 10% from the measured ones, and within 25% four times in five, though small ones can be far off."}, "notes": ["The gradients are for atoms at rest. Vzz is the tensor's principal value of largest size. A coupling is the size of eQVzz/h, for the isotope's tabulated quadrupole moment Q (Stone, IAEA, INDC(NDS)-0833, 2021, and for Bi arXiv:2503.19488). A site's number counts its element's sites in the structure's order. The gradients are calculated with harder PAW data than usual, which can change the gradients at elements other than Bi by about a tenth.", "Spin–orbit coupling is left out, which can move the gradients at and beside Bi and Sb. In our tests it moved some heavy elements' by next to nothing, and Bi's in Bi₂Se₃ by over half.", "The remaining notes are on the crystal's structure and ground state.", "Without spin–orbit coupling, the gap in r²SCAN+rVV10 of a compound of Pb, Bi or Po can be far wider than the real one, as it is in PbTe and Bi₂Te₃.", "With spin–orbit coupling a gap in r²SCAN+rVV10 is usually too narrow, so it needn't be nearer the real one than the gap without."], "caution": "Some of these results are doubtful; see the notes after them.", "values": {"sites": {"Sr1": {"Vzz_1e21_V_per_m2": -4.91, "asymmetry": 0.63, "isotope": "87Sr", "quadrupole_coupling_size_MHz": 36.2, "highest_NQR_line_MHz": 5.84}, "Sr2": {"Vzz_1e21_V_per_m2": 2.86, "asymmetry": 0.68, "isotope": "87Sr", "quadrupole_coupling_size_MHz": 21.1, "highest_NQR_line_MHz": 3.38}, "Bi": {"Vzz_1e21_V_per_m2": -16.5, "asymmetry": 0.04, "Vzz_axis": "towards a neighbouring S", "isotope": "209Bi", "quadrupole_coupling_size_MHz": 169, "highest_NQR_line_MHz": 28.1}, "Sb": {"Vzz_1e21_V_per_m2": -6.88, "asymmetry": 0.91, "isotope": "121Sb", "quadrupole_coupling_size_MHz": 90.3, "highest_NQR_line_MHz": 24.2}, "S1": {"Vzz_1e21_V_per_m2": -3.82, "asymmetry": 0.46, "isotope": "33S", "quadrupole_coupling_size_MHz": 6.41, "highest_NQR_line_MHz": 3.32}, "S2": {"Vzz_1e21_V_per_m2": -8.6, "asymmetry": 0.44, "isotope": "33S", "quadrupole_coupling_size_MHz": 14.4, "highest_NQR_line_MHz": 7.44}, "S3": {"Vzz_1e21_V_per_m2": 6.57, "asymmetry": 0.04, "isotope": "33S", "quadrupole_coupling_size_MHz": 11.0, "highest_NQR_line_MHz": 5.51}, "S4": {"Vzz_1e21_V_per_m2": 8.15, "asymmetry": 0.1, "isotope": "33S", "quadrupole_coupling_size_MHz": 13.7, "highest_NQR_line_MHz": 6.85}, "S5": {"Vzz_1e21_V_per_m2": 5.77, "asymmetry": 0.78, "isotope": "33S", "quadrupole_coupling_size_MHz": 9.68, "highest_NQR_line_MHz": 5.31}}}, "structure": {"cell": {"a": 4.147, "b": 17.727, "c": 12.63}, "sites": [["Sr", "4a", 0, 0.1025, 0], ["Sr", "4a", 0, 0.1311, 0.3708], ["Bi", "4a", 0, 0.2191, 0.6499], ["Sb", "4a", 0, 0.4588, 0.223], ["S", "4a", 0, 0.0639, 0.5995], ["S", "4a", 0, 0.2718, 1.0013], ["S", "4a", 0, 0.3262, 0.3035], ["S", "4a", 0, 0.3697, 0.6827], ["S", "4a", 0, 0.4937, 0.9157]], "relaxed_in": "r²SCAN+rVV10", "starting_structure": "a calculated one from the Alexandria database"}, "ground_state": {"method": "r²SCAN+rVV10", "program": "dft", "energy_above_hull_meV_per_atom": 102, "magnetic_order": "none"}, "notes_on_the_results": {"notes": ["Among the atoms of Bi, Vzz lies along 2 different directions.", "By Löwdin's projections, Bi's p orbital along the axis of Vzz holds 0.73 electrons, and the two across it 0.71 each on average. These counts move charge from anions to cations, so they compare only between sites with like neighbours, and to about 0.03 electron. In our tests an imbalance of under 0.2 electron followed the gradient poorly.", "Where the asymmetry is near 1, Vzz's sign and axis say little.", "The remaining notes are on the crystal's structure and ground state.", "Spin–orbit coupling takes the ground state's density of states at the Fermi level from 0.00 to 0.02 per eV per atom."]}, "run_times": {"this_property": ["r²SCAN+rVV10 single point with electric field gradients (18 atoms, 120 k-points, 800 eV cutoff): 46 s on 16 vCPUs (AMD EPYC).", "r²SCAN+rVV10 single point (18 atoms, 120 k-points): 22 s on 16 vCPUs (AMD EPYC).", "Together these used 18 vCPU-minutes."]}}